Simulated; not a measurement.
{"formula": "Li2TaO3", "space_group": "Fddd", "property": "effective masses", "method": {"name": "r²SCAN without spin–orbit coupling or phonons, as the bare bands' conductivity masses, averaged over each edge's carriers at 300 K", "program": "The DFT code and BoltzTraP2 26.3.1"}, "notes": ["A carrier's mass is the harmonic mean over directions.", "The distance to the next band is the least at one k-point, among the states within 0.1 eV of the edge.", "Coordinates of k are in the reciprocal axes of the conventional cell."], "caution": "Some of these results are doubtful; see the notes after them.", "values": {"electron_mass_mₑ": 2.3, "electron_masses_by_direction_mₑ": {"along b": 1.4, "along a": 1.9, "along c": 13}, "electron_density_of_states_mass_mₑ": 5.6, "effective_density_of_conduction_states_at_300_K_per_cm3": 3.3e+20, "conduction_bottom_at": "near k = (0, 0.94, 0)", "distance_to_the_next_conduction_band_eV": 0.0, "hole_mass_mₑ": 2.4, "hole_masses_by_direction_mₑ": {"along a": 1.8, "along c": 1.8, "along b": 6.5}, "hole_density_of_states_mass_mₑ": 4.0, "effective_density_of_valence_states_at_300_K_per_cm3": 2e+20, "valence_top_at": "near k = (0.41, 0, 0)", "distance_to_the_next_valence_band_eV": 0.3}, "structure": {"origin_choice": 2, "cell": {"a": 6.141, "b": 8.515, "c": 17.503}, "sites": [["Li", "16g", 0.125, 0.125, 0.0472], ["Li", "16g", 0.125, 0.125, 0.3699], ["Ta", "16g", 0.125, 0.125, 0.5498], ["O", "16e", 0.3645, 0.125, 0.125], ["O", "32h", 0.1239, 0.3551, 0.7125]], "relaxed_in": "r²SCAN", "starting_structure": "a calculated one from the Alexandria database"}, "ground_state": {"method": "r²SCAN", "program": "dft", "energy_above_hull_meV_per_atom": 103, "magnetic_order": "none"}, "notes_on_the_results": {"notes": ["The gap of these bands, 0.75 eV, is well under HSE06's with spin–orbit coupling, 1.52, so their edges may be other states than the real ones, or have other shapes.", "The remaining notes are on the crystal's structure and ground state.", "At its size, the gap in r²SCAN is typically 20 to 40% too narrow, by our tests, and can be under half the real one."], "on_the_method": {"known_error": "These bands' gap is far from HSE06's, which our tests don't cover, and a light band's mass can then be off by a factor of two or more."}}, "run_times": {"this_property": ["r²SCAN single point with band energies, 6 runs (24 atoms, 96 k-points): from 7 s (bands at 59 k-points) to 27 s (bands at 320 k-points) on 16 vCPUs (AMD EPYC), summing to 94 s.", "BoltzTraP2, band interpolation and Boltzmann transport (24 atoms, 4 bands, 593 irreducible k-points): 21 s on 4 vCPUs (AMD EPYC).", "Together these used 26 vCPU-minutes."]}}